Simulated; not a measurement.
{"formula": "ZnN2H4Te", "space_group": "P2_1", "property": "refractive index and optical absorption", "method": {"name": "r²SCAN+rVV10 by independent particles, moved to HSE06's gap, without excitons, local fields, phonons or spin–orbit coupling", "program": "dft", "known_error": "In our tests on 54 crystals with direct gaps over 1.2 eV, it missed the refractive index measured below the gap by 3% on average, while Abbe numbers were about a quarter too high, and absorption near the edge was often only half the measured."}, "notes": ["Local fields would lower the index and the absorption most for light polarised perpendicular to its layers. In our tests on four layered semiconductors, that index less the one within the layers was 0.2 to 0.6 too high, so a large birefringence may be half the real one, and a small one many times too small or of the wrong sign. If p, d or f levels of Te form a band edge, spin–orbit coupling mixes them, which can shrink the spread between polarisations.", "The onsets share the error of HSE06's gap. In our tests on 150 semiconductors to which it gave 1 to 4 eV, HSE06 missed the measured gap by 0.3 eV on average, and was up to about 1 eV too narrow in ionic ones.", "The remaining notes are on the crystal's structure and ground state.", "The gap in r²SCAN+rVV10 is typically 20 to 30% too narrow, by our tests."], "caution": "Some of these results are doubtful; see the notes after them.", "structure": {"cell": {"a": 4.188, "b": 6.849, "c": 7.224, "beta": 99.5}, "sites": [["Zn", "2a", 0.2317, 0, 0.4484], ["N", "2a", 0.165, 0.8788, 0.1809], ["N", "2a", 0.3928, 0.9531, 0.0681], ["H", "2a", 0.0718, 0.3983, 0.8819], ["H", "2a", 0.203, 0.7319, 0.1967], ["H", "2a", 0.2943, 0.9363, 0.9297], ["H", "2a", 0.4053, 0.1002, 0.0921], ["Te", "2a", 0.2148, 0.3742, 0.3699]], "relaxed_in": "r²SCAN+rVV10", "starting_structure": "a measured one from the Crystallography Open Database"}, "values": {"refractive_index_at_long_wavelengths": 2.15, "electronic_permittivity": 4.62, "refractive_index_at_589_nm": 2.26, "refractive_index_at_589_nm_by_polarisation": {"perpendicular to the ab plane": 2.08, "along b": 2.3, "along a": 2.38}, "birefringence_at_long_wavelengths": 0.235, "birefringence_at_589_nm": 0.303, "abbe_number": 15, "onset_of_direct_absorption_at_1_per_μm_eV": 3.38, "onset_above_band_gap_eV": 0.01, "onset_of_direct_absorption_at_10_per_μm_eV": 4.16, "direct_absorption_at_589_nm_per_μm": 0, "efficiency_of_an_ideal_solar_cell_0.5_μm_thick_by_direct_absorption_percent": 1.7}, "ground_state": {"method": "r²SCAN+rVV10", "program": "dft", "energy_above_hull_meV_per_atom": 134, "magnetic_order": "none"}, "notes_on_the_results": {"notes": ["Every transition is moved up by 0.55 eV, which makes the least direct gap 3.37 eV, as in HSE06. That is also its band gap.", "The transition across r²SCAN+rVV10's least direct gap, at Γ, is allowed: its Kane energy 2|p|²/m is 2.98 eV, as a mean over polarisations.", "Some polarisation reaches 1 per μm at 3.37 eV, and at 4.34 eV all of them do, a spread of 0.97 eV. The first polarisation lies nearly perpendicular to the bc plane and the last perpendicular to the ab plane, 85° apart.", "Up to 10 eV, the mean ε₂, smoothed, has peaks of 9.8 at 5.3 eV and 7.1 at 6.7 eV.", "Spin–orbit coupling, which is left out, narrows the least direct gap by 0.09 eV, and may move the onsets by as much."]}, "run_times": {"this_property": ["HSE06 single point with band energies (16 atoms, 54 k-points, bands at 7 k-points): 25 s on 16 vCPUs (AMD EPYC).", "r²SCAN+rVV10 single point with independent-particle optics, 2 runs (16 atoms, 84 k-points): 28 s (1 k-point for the optics, 25 empty bands) and 5.9 min (46 empty bands) on 4 vCPUs (AMD EPYC).", "Together these used 32 vCPU-minutes."]}}